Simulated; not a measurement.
{"title": "GeH₄(g) → GeH₃* + H*, at the two atoms of one dimer (bare Si and bare Ge) on Si(001)-2×1", "sort": "dissociative adsorption", "process": "epitaxy on Si from the vapour, or its doping, pretreatment or contamination", "equation": "GeH₄(g) → GeH₃* + H*", "surface": "Si(001)-2×1: rows of dimers, eight to a cell. It is clean. The site is the two atoms of one dimer (Si and Ge), which are bare. In the equation, * marks a group on the surface.", "molecules": ["germane"], "series": [{"series": "dissociative adsorption, as the site's atoms change (reaction: GeH₄(g) → GeH₃* + H*; crystal: Si; face: (001)-2×1; cover of the other sites: none; site: the two atoms of one dimer)", "what_changes": "the site's atoms", "here": "at the two atoms of one dimer (bare Si and bare Ge)"}, {"series": "dissociative adsorption, as the reaction changes (crystal: Si; face: (001)-2×1; cover of the other sites: none; at the two atoms of one dimer (bare Si and bare Ge))", "what_changes": "the reaction", "here": "GeH₄(g) → GeH₃* + H*"}, {"series": "dissociative adsorption, as the crystal changes (reaction: GeH₄(g) → GeH₃* + H*; face: (001)-2×1; cover of the other sites: none; strain: that of growth on Si; at the two atoms of one dimer (bare Si and bare Ge))", "what_changes": "the crystal", "here": "Si"}, {"series": "dissociative adsorption, as the cover of the other sites changes (reaction: GeH₄(g) → GeH₃* + H*; crystal: Si; face: (001)-2×1; at the two atoms of one dimer (bare Si and bare Ge))", "what_changes": "the cover of the other sites", "here": "none"}, {"series": "dissociative adsorption, as the site changes (reaction: GeH₄(g) → GeH₃* + H*; crystal: Si; face: (001)-2×1; cover of the other sites: none; site's atoms: Si and Ge)", "what_changes": "the site", "here": "at the two atoms of one dimer (bare Si and bare Ge)"}], "method": {"slab": "The slab has 7 atomic layers, and was built at the bulk's r²SCAN+rVV10 lattice constants. Its lowest two layers are held, as is the underside's ending of H. The top's reconstruction and cover were chosen, and weren't tested against others. For this record DFT relaxed all but the 64 held atoms of the slab's 144 (GeSi₁₁₁H₃₂), in a periodic cell of 15.37 by 15.37 Å at 90° (2.36 nm²) that is 25 Å high.", "dft": "Plane-wave PAW DFT in our DFT code, with a cutoff of 510 eV (around which the plane waves fade out), the single k-point (0.25, 0.25), Gaussian smearing of 0.02 eV and a dipole correction. Each gas is one molecule in a box, at the same cutoff. Structures were converged on r²SCAN+rVV10's own forces, to 0.03 eV/Å unless a doubt says otherwise, by our optimiser, in which a learned potential only chooses the next point. Each energy is then a single point with a search for lower electronic states, magnetic ones included. The values in HSE06-D3(BJ), rev-vdW-DF2 and RPBE are such single points on r²SCAN+rVV10's structures, and not those methods' own minima or saddles. RPBE has no dispersion term, so can put a state that dispersion binds, as it does a large adsorbed molecule, far too high.", "search": "Paths were searched with the potential PET-MAD (PET-MAD-S 1.6, learned from r²SCAN without spin), with D3(BJ) added. From 2 choices of reacting atoms it relaxed 211 poses with the bonds half made, tried to climb from 22 of them to saddles, and drove the bonds from 36 other starts, and found 22 paths, repeats included. The choices were of these sorts: GeH₃ goes to the Si atom and H to the Ge atom; GeH₃ goes to the Ge atom and H to the Si atom. Some of those tries were on this slab with its other bare atoms of group IV capped by H, since the potential can let them catch the fragments. A saddle from there was only a first guess on the bare slab. 2 of the lowest paths were then tried in DFT. The record gives one that runs downhill from the gas if there is one, and otherwise the lowest, preferring those without side reactions. Each saddle has a negative curvature in DFT, and was followed down on both sides. A lower path, or another reaction altogether, may exist. Any barrier between the gas and the path's start wasn't searched for in DFT.", "zero_point_terms": "They are harmonic, from the vibrations of 11 atoms at and around the reacting bonds, with all the others held. Each is for r²SCAN+rVV10's own states, and needn't suit a method whose value is between others.", "warnings": "The optimiser's points go through the program's interface for dynamics, which can warn of a trajectory's energy whenever the search jumps to an unrelated structure. A real change of electronic state at a given structure shows against its single point, and is then listed as a doubt."}, "known_errors": ["This sort of step missed our check against measurements. Against 3 measured activation energies of hydrides' and HCl's sticking on Si(001) and Ge(001), with zero-point terms added and the lowest of our mechanisms for each, r²SCAN+rVV10 was off by 0.33 eV on average (98% of their mean size), and too low in each. On the same structures the error was 0.26 eV (77%) in HSE06-D3(BJ), 0.21 eV (62%) in rev-vdW-DF2, 0.19 eV (57%) in RPBE. An apparent activation energy of sticking is only a rough measure of the saddle's energy from the gas.", "In 94 random steps of this kind, a second search with two to four times the tries found a path more than 0.1 eV lower, or one with no barrier, in 6, where barriers averaged 1.0 eV. Six slower ones hadn't ended, and neither search can find a mechanism that wasn't among its routes.", "On our structures, mostly of non-metals, VASP's single points repeated 133 of r²SCAN+rVV10's barriers to 0.008 eV on average (1% of their mean size), and 159 reaction energies to 0.012 eV (1%). A finer k-mesh moved such values by under 0.01 eV on average (under 1%), and by 0.17 eV at most.", "Energies are electronic ones, extrapolated to no smearing, with no zero-point, thermal or entropy terms and no spin–orbit coupling. They hold for this slab and coverage, and the slab's size wasn't varied for this case."], "reacting_bonds": {"site_and_mechanism": "GeH₃ goes to the Ge atom and H to the Si atom", "bonds_to_form": ["Ge145–Ge12", "H146–Si11"], "bonds_to_break": ["Ge145–H146"]}, "outcome": "One saddle was found on the path.", "values": [{"quantity": "barrier", "definition": "The energy of the saddle less that of the adsorbed complex. The path itself starts 0.04 eV above the latter, and no barrier between those two was calculated.", "eV": {"r²SCAN+rVV10": 0.45, "HSE06-D3(BJ)": 0.53, "rev-vdW-DF2": 0.49, "RPBE": 0.33}, "agreement": "The slab's 3 methods with dispersion span 0.08 eV, or 18% of r²SCAN+rVV10's value.", "zero_point_term_to_add_eV": {"r²SCAN+rVV10": -0.04}}, {"quantity": "saddle's energy from the gas", "definition": "The energy of the saddle less that of the reactants apart. It's negative where the saddle lies below the gas's level.", "eV": {"r²SCAN+rVV10": -0.09, "HSE06-D3(BJ)": -0.12, "rev-vdW-DF2": 0.02, "RPBE": 0.39}, "agreement": "The slab's 3 methods with dispersion lie on both sides of zero, and span 0.14 eV. RPBE, without dispersion, has the opposite sign to r²SCAN+rVV10.", "zero_point_term_to_add_eV": {"r²SCAN+rVV10": 0.0}}, {"quantity": "reverse barrier", "definition": "The energy of the saddle less that of the path's end.", "eV": {"r²SCAN+rVV10": 2.01, "HSE06-D3(BJ)": 2.04, "rev-vdW-DF2": 1.83, "RPBE": 1.82}, "agreement": "The slab's 3 methods with dispersion span 0.21 eV, or 10% of r²SCAN+rVV10's value.", "zero_point_term_to_add_eV": {"r²SCAN+rVV10": -0.06}}, {"quantity": "largest rise", "definition": "Each method's own largest rise from one state to a later one, between the reactants and the products, among the states that it calculated. In r²SCAN+rVV10 it's from the adsorbed complex to the saddle.", "eV": {"r²SCAN+rVV10": 0.45, "HSE06-D3(BJ)": 0.53, "rev-vdW-DF2": 0.49, "RPBE": 0.39}, "agreement": "The slab's 3 methods with dispersion span 0.08 eV, or 18% of r²SCAN+rVV10's value.", "zero_point_term_to_add_eV": {"r²SCAN+rVV10": -0.04}}, {"quantity": "adsorption energy", "definition": "The energy of the adsorbed complex less that of the reactants apart. It's negative where the gas binds, before it reacts. Only places near the reacting sites were searched.", "eV": {"r²SCAN+rVV10": -0.53, "HSE06-D3(BJ)": -0.65, "rev-vdW-DF2": -0.47, "RPBE": 0.06}, "agreement": "The slab's 3 methods with dispersion agree on the sign, and span 0.18 eV, or 34% of r²SCAN+rVV10's value. RPBE, without dispersion, has the opposite sign to r²SCAN+rVV10.", "zero_point_term_to_add_eV": {"r²SCAN+rVV10": 0.03}}, {"quantity": "reaction energy", "definition": "The energy of the path's end less that of the reactants apart. It's negative where the step releases energy. The product is the minimum in which this path ends, and may not be the lowest.", "eV": {"r²SCAN+rVV10": -2.1, "HSE06-D3(BJ)": -2.15, "rev-vdW-DF2": -1.81, "RPBE": -1.43}, "agreement": "The slab's 3 methods with dispersion agree on the sign, and span 0.34 eV, or 16% of r²SCAN+rVV10's value. RPBE, without dispersion, has the same sign as r²SCAN+rVV10.", "zero_point_term_to_add_eV": {"r²SCAN+rVV10": 0.05}}], "rate_constants": {"about": "log₁₀ of rates in s⁻¹ over one saddle at one site, by harmonic transition-state theory. Each takes its method's energies, and r²SCAN+rVV10's quantum vibrations of the atoms that the zero-point terms cover, with those under 50 cm⁻¹ raised to that. The spread is that of the methods with dispersion. It isn't the whole error, since tunnelling, other paths, anharmonic motion and the other atoms' entropy are left out. None is given where a barrier is too low for the theory, or from a molecule that the method binds by under 3kT. They haven't been checked against measurements, and aren't rates of growth or etching.", "tables": [{"of": "From the gas over the saddle. It's for a free site and an ideal gas at 1 Torr, and holds while adsorbed molecules mostly desorb again. None is given where they would mostly fill the site.", "rates": [{"celsius": 400, "log10_per_second": {"r²SCAN+rVV10": 3.1, "HSE06-D3(BJ)": 3.4, "rev-vdW-DF2": 2.4, "RPBE": -0.4}, "spread_in_decades": 1.0}, {"celsius": 600, "log10_per_second": {"r²SCAN+rVV10": 3.2, "HSE06-D3(BJ)": 3.3, "rev-vdW-DF2": 2.6, "RPBE": 0.4}, "spread_in_decades": 0.7}, {"celsius": 800, "log10_per_second": {"r²SCAN+rVV10": 3.2, "HSE06-D3(BJ)": 3.4, "rev-vdW-DF2": 2.7, "RPBE": 1.0}, "spread_in_decades": 0.7}, {"celsius": 1000, "log10_per_second": {"r²SCAN+rVV10": 3.3, "HSE06-D3(BJ)": 3.4, "rev-vdW-DF2": 2.9, "RPBE": 1.4}, "spread_in_decades": 0.5}]}, {"of": "From the adsorbed complex over the saddle. The molecule can desorb instead, so this doesn't rank gases by how readily they react.", "rates": [{"celsius": 400, "log10_per_second": {"r²SCAN+rVV10": 9.4, "HSE06-D3(BJ)": 8.7, "rev-vdW-DF2": 9.1, "RPBE": null}, "spread_in_decades": 0.7}, {"celsius": 600, "log10_per_second": {"r²SCAN+rVV10": 10.1, "HSE06-D3(BJ)": 9.6, "rev-vdW-DF2": 9.9, "RPBE": null}, "spread_in_decades": 0.5}, {"celsius": 800, "log10_per_second": {"r²SCAN+rVV10": 10.6, "HSE06-D3(BJ)": 10.2, "rev-vdW-DF2": 10.4, "RPBE": null}, "spread_in_decades": 0.4}, {"celsius": 1000, "log10_per_second": {"r²SCAN+rVV10": 10.9, "HSE06-D3(BJ)": 10.6, "rev-vdW-DF2": 10.7, "RPBE": null}, "spread_in_decades": 0.3}]}, {"of": "Backwards from the path's end over the saddle.", "rates": [{"celsius": 400, "log10_per_second": {"r²SCAN+rVV10": -1.8, "HSE06-D3(BJ)": -2.0, "rev-vdW-DF2": -0.5, "RPBE": -0.4}, "spread_in_decades": 1.5}, {"celsius": 600, "log10_per_second": {"r²SCAN+rVV10": 1.6, "HSE06-D3(BJ)": 1.4, "rev-vdW-DF2": 2.6, "RPBE": 2.7}, "spread_in_decades": 1.2}, {"celsius": 800, "log10_per_second": {"r²SCAN+rVV10": 3.7, "HSE06-D3(BJ)": 3.6, "rev-vdW-DF2": 4.6, "RPBE": 4.6}, "spread_in_decades": 1.0}, {"celsius": 1000, "log10_per_second": {"r²SCAN+rVV10": 5.2, "HSE06-D3(BJ)": 5.1, "rev-vdW-DF2": 5.9, "RPBE": 6.0}, "spread_in_decades": 0.8}]}]}, "notes": ["HSE06-D3(BJ)'s values are less sure, since the program warned of the surface before the step, the saddle, the path's end and the adsorbed complex (dispersion reference change)."], "states": {"about": "All of these are r²SCAN+rVV10's, unless a key names another method. An atom's number is its place in the cell, and a bonded neighbour is any atom within about 1.3 times the sum of the covalent radii, which at a saddle can be a mere contact. Energies count from the surface before the step, with any arriving gas far away. An imaginary wavenumber is from DFT's curvature along a direction that the optimiser's model gave, so its size is a lower limit. Stiff vibrations are the harmonic ones above 1300 cm⁻¹, of the atoms around the reacting bonds alone. Bader's charges are left out where their basins were doubtful, and on a slab with covalent bonds between like atoms, where their signs can mislead. Löwdin's are on another scale, and are too positive by the electrons that their orbitals miss, as their mean shows. A slab's gap and edges are those of the whole thin slab at its k-points, surface states and underside included, so they aren't the material's own. Those points omit Γ, so they can overstate even the slab's gap, and serve only to compare states. Where a molecule has no bound empty level, its LUMO is a state of its box. The dipole is the whole cell's, and is positive where its positive end is on top.", "in_order": [{"state": "the surface before the step", "is": "a minimum", "bonded_neighbours_Å": {"Si11": "Si23 2.33, Si27 2.33, Ge12 2.45", "Ge12": "Si11 2.45, Si24 2.47, Si28 2.47"}, "loewdin_charges_e": {"Si11": 0.27, "Ge12": -0.16, "mean of all atoms": 0.04}, "gap_eV": {"r²SCAN+rVV10": 0.59, "HSE06-D3(BJ)": 0.97}, "band_edges_from_the_vacuum_eV": {"r²SCAN+rVV10": {"highest_filled": -5.33, "lowest_empty": -4.74}, "HSE06-D3(BJ)": {"highest_filled": -5.49, "lowest_empty": -4.53}}, "dipole_e_Å": -0.3}, {"state": "the arriving gas", "is": "a molecule of GeH₄", "lengths_Å": {"Ge145–H146": 1.52}, "stiff_vibrations_per_cm": [2165, 2175, 2176, 2176], "bonded_neighbours_Å": {"Ge145": "H146 1.52, H149 1.52, H148 1.52, H147 1.52", "H146": "Ge145 1.52"}, "loewdin_charges_e": {"Ge145": 0.39, "H146": -0.04, "mean of all atoms": 0.04}, "homo_lumo_gap_eV": {"r²SCAN+rVV10": 8.5, "HSE06-D3(BJ)": 8.66}}, {"state": "the adsorbed complex", "is": "a minimum off the path, the lowest that was found with the gas whole, which may lie at another site", "energy_eV": -0.53, "lengths_Å": {"Ge145–H146": 1.52, "H147–Si11": 1.75, "Ge145–Si11": 3.04}, "stiff_vibrations_per_cm": [1637, 2162, 2201, 2219], "bonded_neighbours_Å": {"Si11": "H147 1.75, Si23 2.35, Si27 2.35, Ge12 2.49", "Ge145": "H149 1.51, H148 1.51, H146 1.52, H147 1.63", "H146": "Ge145 1.52", "H147": "Ge145 1.63, Si11 1.75"}, "loewdin_charges_e": {"Si11": 0.23, "Ge145": 0.52, "H146": 0.0, "H147": -0.05, "mean of all atoms": 0.04}, "gap_eV": {"r²SCAN+rVV10": 0.62, "HSE06-D3(BJ)": 1.0}, "dipole_e_Å": 0.04, "other_bonds_since_the_reactants": "Si11–H147 formed"}, {"state": "the path's start", "is": "a minimum", "energy_eV": -0.49, "lengths_Å": {"Ge145–Ge12": 3.8, "H146–Si11": 1.77, "Ge145–H146": 1.61}}, {"state": "the saddle", "is": "a saddle", "energy_eV": -0.09, "lengths_Å": {"Ge145–Ge12": 2.92, "H146–Si11": 1.58, "Ge145–H146": 1.89}, "angles_deg": {"H146–Ge145–Ge12": 77, "Ge145–H146–Si11": 119}, "imaginary_wavenumber_per_cm": 218, "stiff_vibrations_per_cm": [1765, 2094, 2141, 2185], "bonded_neighbours_Å": {"Si11": "H146 1.58, Si27 2.35, Si23 2.35, Ge12 2.47", "Ge12": "Si28 2.44, Si24 2.44, Si11 2.47, Ge145 2.92", "Ge145": "H149 1.52, H147 1.52, H148 1.53, H146 1.89, Ge12 2.92", "H146": "Si11 1.58, Ge145 1.89"}, "loewdin_charges_e": {"Si11": 0.2, "Ge12": -0.22, "Ge145": 0.5, "H146": -0.05, "mean of all atoms": 0.04}, "gap_eV": {"r²SCAN+rVV10": 0.64, "HSE06-D3(BJ)": 1.01}, "dipole_e_Å": 0.07}, {"state": "the path's end", "is": "a minimum", "energy_eV": -2.1, "lengths_Å": {"Ge145–Ge12": 2.41, "H146–Si11": 1.49, "Ge145–H146": 4.15}, "stiff_vibrations_per_cm": [2111, 2137, 2148, 2162], "bonded_neighbours_Å": {"Si11": "H146 1.49, Si23 2.36, Si27 2.36, Ge12 2.45", "Ge12": "Si28 2.40, Si24 2.40, Si11 2.45, Ge145 2.41", "Ge145": "H148 1.52, H149 1.52, H147 1.53, Ge12 2.41", "H146": "Si11 1.49"}, "loewdin_charges_e": {"Si11": 0.19, "Ge12": -0.04, "Ge145": 0.3, "H146": -0.04, "mean of all atoms": 0.04}, "gap_eV": {"r²SCAN+rVV10": 0.64, "HSE06-D3(BJ)": 1.02}, "dipole_e_Å": -0.2}]}, "structures": {"about": "Positions in Å of the reacting groups and the atoms that hold them, with the vacuum along +z. The slab is periodic in its plane, so two bonded atoms may be printed a cell apart. The minima and saddles are r²SCAN+rVV10's.", "the path's start": "Si11 8.56 7.69 14.70; Ge12 10.94 7.69 15.41; Si23 7.80 5.67 13.77; Si24 11.42 5.87 13.81; Si27 7.80 9.71 13.77; Si28 11.42 9.50 13.81; Ge145 7.94 7.69 17.74; H146 7.58 7.69 16.17; H147 8.73 8.96 17.98; H148 6.55 7.70 18.35; H149 8.72 6.42 17.99", "the saddle": "Si11 8.47 7.69 14.77; Ge12 10.89 7.69 15.26; Si23 7.80 5.66 13.77; Si24 11.43 5.82 13.79; Si27 7.80 9.71 13.77; Si28 11.43 9.55 13.78; Ge145 9.23 7.73 17.67; H146 7.96 7.70 16.26; H147 10.01 8.99 17.99; H148 7.88 7.81 18.38; H149 9.87 6.39 17.98", "the path's end": "Si11 8.32 7.69 14.99; Ge12 10.76 7.69 15.06; Si23 7.81 5.71 13.81; Si24 11.43 5.79 13.74; Si27 7.81 9.66 13.80; Si28 11.42 9.59 13.74; Ge145 11.89 7.69 17.19; H146 7.81 7.69 16.39; H147 13.39 7.80 16.94; H148 11.43 8.87 18.03; H149 11.61 6.39 17.94"}, "run_times": ["relaxations with the learned potential PET-MAD and D3(BJ) (144 atoms): 45 s on 8 vCPUs (Intel Xeon).", "r²SCAN+rVV10 relaxation in our DFT code, with the learned potential PET-MAD choosing the steps, 5 runs (144 to 149 atoms): 54 to 184 s each on 16 vCPUs (AMD EPYC, Intel Xeon).", "r²SCAN+rVV10 single point in our DFT code, with a search for lower electronic states, 8 runs (144 to 149 atoms): 119 to 406 s each on 16 vCPUs (AMD EPYC, Intel Xeon).", "search for the step's paths with the learned potential PET-MAD and D3(BJ), 2 runs (149 to 163 atoms): 1,038 to 7,615 s each on 16 vCPUs (AMD EPYC, Intel Xeon).", "r²SCAN+rVV10 relaxation of a molecule in our DFT code, with the learned potential PET-MAD choosing the steps (5 atoms): 18 s on 8 vCPUs (AMD EPYC).", "r²SCAN+rVV10 single point of a molecule in our DFT code, with a search for lower electronic states (5 atoms): 19 s on 8 vCPUs (AMD EPYC).", "r²SCAN+rVV10 search for saddles and their ends in our DFT code, with the learned potential PET-MAD choosing the steps (149 atoms): 750 s on 16 vCPUs (AMD EPYC).", "rev-vdW-DF2 single point of a molecule in our DFT code, with a search for lower electronic states (5 atoms): 11 s on 8 vCPUs (AMD EPYC).", "RPBE single point of a molecule in our DFT code, with a search for lower electronic states (5 atoms): 6 s on 8 vCPUs (AMD EPYC).", "HSE06-D3(BJ) single point of a molecule in our DFT code, with a search for lower electronic states (5 atoms): 16 s on 8 vCPUs (AMD EPYC).", "rev-vdW-DF2 single point in our DFT code, with a search for lower electronic states (144 atoms): 67 s on 16 vCPUs (AMD EPYC).", "RPBE single point in our DFT code, with a search for lower electronic states (144 atoms): 48 s on 16 vCPUs (AMD EPYC).", "HSE06-D3(BJ) single point in our DFT code, with a search for lower electronic states (144 atoms): 21 s on one H200.", "rev-vdW-DF2 single points on 3 structures in our DFT code, with a search for lower electronic states (149 atoms): 303 s on 16 vCPUs (AMD EPYC).", "RPBE single points on 3 structures in our DFT code, with a search for lower electronic states (149 atoms): 221 s on 16 vCPUs (AMD EPYC).", "HSE06-D3(BJ) single points on 3 structures in our DFT code, with a search for lower electronic states (149 atoms): 68 s on one H200.", "r²SCAN+rVV10 force constants by finite differences in our DFT code, 4 runs (144 to 149 atoms): 310 to 921 s each on 16 vCPUs (AMD EPYC).", "r²SCAN+rVV10 force constants by finite differences in our DFT code (5 atoms): 53 s on 8 vCPUs (AMD EPYC)."]}